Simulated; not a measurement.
{"formula": "Ca2LaBi5", "space_group": "I4/mmm", "property": "plasma frequency and Fermi velocity", "method": {"name": "r²SCAN+rVV10", "program": "The DFT code and BoltzTraP2 26.3.1", "known_error": "In our tests on 28 metals, its plasma frequencies missed the measured ones by 13% in the median and were mostly too high, most of all in the magnets Fe and FeSn, at 1.7 and 2.6 times the measured."}, "notes": ["BoltzTraP2 interpolated the bands from 94 irreducible k-points. The sums over the Fermi surface are at 300 K, without spin–orbit coupling. The plasma frequency is Drude's, unscreened. All electrons are taken to have one mean free path λ, which isn't calculated. Correlations that make electrons heavier are left out."], "structure": {"cell": {"a": 8.342, "c": 7.073}, "sites": [["Ca", "4c", 0, 0.5, 0], ["La", "2a", 0, 0, 0], ["Bi", "2b", 0, 0, 0.5], ["Bi", "8f", 0.25, 0.25, 0.25]], "relaxed_in": "r²SCAN+rVV10", "starting_structure": "a calculated one from the Alexandria database"}, "values": {"plasma_frequency_eV": 4.79, "rms_fermi_velocity_1e5_m_per_s": 7.49, "resistivity_times_mean_free_path_1e-16_ohm_m2": 17.5, "lowest_plasma_frequency_eV": 4.16, "highest_plasma_frequency_eV": 5.86, "resistivity_times_mean_free_path_along_best_axis_1e-16_ohm_m2": 11.9, "resistivity_times_mean_free_path_along_worst_axis_1e-16_ohm_m2": 23.0}, "ground_state": {"method": "r²SCAN+rVV10", "program": "dft", "energy_above_hull_meV_per_atom": 77, "magnetic_order": "none"}, "notes_on_the_results": {"notes": ["The plasma frequency is 4.16 eV in the ab plane and 5.86 along c, with a root mean square of 4.79. On their own k-mesh, these sums have 0.48 states per eV and atom at the Fermi level.", "The resistivity times λ is 23.0 × 10⁻¹⁶ Ω m² in the ab plane and 11.9 along c, with a harmonic mean of 17.5."]}, "run_times": {"this_property": ["r²SCAN+rVV10 single point with band energies (8 atoms, 192 k-points, bands at 40 k-points): 20 s on 4 vCPUs (AMD EPYC).", "r²SCAN+rVV10 single point with band energies, 2 runs (8 atoms, 192 k-points): 9 s (bands at 94 k-points) and 26 s (bands at 320 k-points) on 16 vCPUs (AMD EPYC).", "BoltzTraP2, band interpolation and Boltzmann transport, 2 runs (8 atoms, 5 bands): 9 s (40 irreducible k-points) and 13 s (94 irreducible k-points) on 4 vCPUs (AMD EPYC).", "Together these used 12 vCPU-minutes."]}}